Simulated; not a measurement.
{"formula": "NiPtSi2", "space_group": "P2_1/m", "property": "core-level shift in X-ray photoemission", "of": {"line": "Si 2p", "reference": "silicon, in space group 227"}, "method": {"name": "r²SCAN without spin–orbit coupling, with a core electron lifted to the Fermi level on one atom in a supercell of 32 atoms, and the valence electrons relaxed (ΔSCF). Our own script subtracts the reference crystal's result", "program": "VASP 6.6.1, with our DFT code and pydefect 0.10.1 for a charged supercell's images", "known_error": "In our tests on 43 lines of metals it missed the measured shifts by 0.3 eV on average, and Pd's and Pt's in intermetallics were about 0.6 too high."}, "notes": ["The reference is counted from its valence band's top, so the shift is higher than it would be from its Fermi level, by up to its gap. The reference's hole is corrected for its periodic images, and that is subtracted with it.", "The sites of Si are numbered as the structure lists them, and a value without a site is the mean over its atoms.", "A positive shift is a higher binding energy than the reference's. The initial-state part is from the level's depth in the ground state, and the screening part is positive where the hole is screened less well than in the reference. Satellites, vibrations and surfaces are left out.", "The level's depth is from the crystal's own cell, and the screening part from two runs of the supercell with the same settings, with the hole and without. There the hole's atom is a species of its own, and the others may have softer PAW files.", "The reference was calculated at its measured structure."], "values": {"binding_energy_from_the_fermi_level_eV": 99.7, "binding_energy_shift_eV": 0.91, "initial_state_part_eV": 1.28, "screening_part_eV": -0.37, "binding_energy_from_the_fermi_level_by_site_eV": {"Si1": 99.64, "Si2": 99.75}, "binding_energy_shift_by_site_eV": {"Si1": 0.85, "Si2": 0.96}, "initial_state_part_by_site_eV": {"Si1": 1.27, "Si2": 1.29}, "screening_part_by_site_eV": {"Si1": -0.42, "Si2": -0.33}, "counted_from": "the Fermi level", "reference_counted_from": "the valence band's top"}, "structure": {"cell": {"a": 5.298, "b": 3.489, "c": 5.858, "beta": 90.32}, "sites": [["Ni", "2e", 0.0045, 0.25, 0.3078], ["Pt", "2e", 0.5011, 0.25, 0.1994], ["Si", "2e", 0.1608, 0.25, 0.918], ["Si", "2e", 0.7023, 0.25, 0.5812]], "relaxed_in": "r²SCAN", "starting_structure": "an ordered model of a disordered alloy, made by putting other elements into a structure from the Materials Project or the Crystallography Open Database and relaxing it with the learned potential PET-OMat"}, "ground_state": {"method": "r²SCAN", "program": "our DFT code", "energy_above_hull_meV_per_atom": 0, "magnetic_order": "none"}, "run_times": {"this_property": ["Our DFT code, r²SCAN DFPT permittivity and Born charges with their ground state (2 atoms, 9×9×9 k-mesh, further k-points of its own for the field's response): 3 s on 4 vCPUs (AMD EPYC).", "pydefect, image-charge correction: 2 s on 4 vCPUs (AMD EPYC).", "Its runs, timed or not, include those on its reference."]}}